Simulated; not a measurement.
{"property": "how strain changes a point defect's energies", "host": "hcp Ti", "formula": "Ti", "defect": "W on a site of Ti", "symbol": "W_Ti", "method": "Plane-wave PAW DFT, in a supercell of 96 sites with 6×6×4 k-points, Methfessel–Paxton smearing of 0.2 eV and the defect's own symmetry, at 0 K and without vibrations, dispersion or spin–orbit coupling. It started on that site and was rattled and relaxed, and no other site was searched. PBEsol relaxed the atoms to 0.005 eV/Å without strain, and to 0.01 at each strain of the series. r²SCAN and RPBE each moved the atoms again, without strain. Each method has its own lattice and elastic constants, and its cutoff's middle is 390 eV in PBEsol, 450 eV in r²SCAN and 390 eV in RPBE. Each relaxed cell was searched for lower electronic states of that symmetry. A strained one starts from the unstrained structure and magnetic order, so another form may come lower under strain. Dipoles come from the stress less the perfect supercell's, averaged over the defect's own symmetry.", "known_error": "On about 4×4×4 k-points the main method (PBEsol, or RPBE in Fe, Co and Ni) missed 63 measured volumes of solutes and vacancies in elemental metals by just over 25% of their mean size on average, with every clear sign right, which narrowly fails a mark that was set beforehand. It was worst in iron and for both vacancies that were checked, whose contractions came out about twice the measured ones. No compound was checked. The series' departures from straight lines depend on the k-mesh, and are unsure.", "definitions": "Strain and stress are positive in tension. The conventional cell's a lies along x and its b in the plane of x and y, and tensors are listed as xx, yy, zz, yz, xz and xy. The elastic dipole is minus the formation energy's slope in the strain, with the atoms' chemical potentials fixed. The relaxation volume is that energy's slope in the pressure, where 1 Å³ is 6.24 meV/GPa. It's the crystal's change of volume at a fixed number of sites. An atom's listed neighbours are only its nearest, and may leave out bonds that are over about a tenth longer. Under biaxial strain the crystal is a film on the named plane with a free face, and under uniaxial stress a bar along the named direction with free sides, both by linear elasticity. Slopes are for the printed orientation under each equivalent plane or direction. The series takes at each sign the one that lowers the energy most, as if the defect could turn.", "notes": ["In this host the slopes under biaxial strain or uniaxial stress may depend on the k-mesh. In three of eight repeats on a finer k-mesh in non-cubic metals, a single defect's slope under biaxial strain or uniaxial stress moved by 12 to 17%, while its volume held."], "host_crystal": {"space_group": "P6_3/mmc", "a_b_c_Å": {"PBEsol": [2.901, 2.901, 4.589], "r²SCAN": [2.935, 2.935, 4.637], "RPBE": [2.967, 2.967, 4.695]}, "volume_per_atom_Å3": {"PBEsol": 16.72, "r²SCAN": 17.3, "RPBE": 17.89}, "bulk_modulus_GPa": {"PBEsol": 120, "r²SCAN": 118, "RPBE": 106}, "elastic_constants_in_PBEsol_GPa": {"C11": 178, "C12": 95, "C13": 82, "C33": 201, "C44": 41, "C66": 41}}, "structure_in_PBEsol": {"point_group_within_0.04_Å": "mm2", "in_words": "One W has 12 Ti at 2.74 to 3.00 Å, and lies 0.23 Å from a site of Ti, which in the perfect crystal has 12 neighbours at a mean 2.87 Å.", "nearest_atoms_Å": ["W 0.00 0.00 0.00", "Ti -1.24 2.44 0.00", "Ti -2.73 -0.14 0.00", "Ti 0.23 1.55 2.29", "Ti -1.23 -0.97 2.29", "Ti 0.23 1.55 -2.29", "Ti -1.23 -0.97 -2.29", "Ti -1.25 -2.62 0.00", "Ti 1.65 2.39 0.00", "Ti 1.59 -0.92 2.29", "Ti 1.59 -0.92 -2.29", "Ti 1.56 -2.56 0.00", "Ti 3.00 -0.07 0.00"]}, "elastic_dipole_eV": {"PBEsol": [-3.0, 0.0, -1.0, 0.0, 0.0, 2.6], "r²SCAN": [-3.0, -0.7, -1.2, 0.0, 0.0, 2.0], "RPBE": [-2.8, -1.0, -1.0, 0.0, 0.0, 1.6]}, "relaxation_volume_Å3": {"PBEsol": -1.8, "r²SCAN": -2.2, "RPBE": -2.4}, "slopes_of_the_formation_energy": {"meV_per_%_of_biaxial_strain": {"(0 0 1)": {"PBEsol": 22, "r²SCAN": 28, "RPBE": 30}}, "meV_per_%_of_strain_under_uniaxial_stress": {"[1 0 0], [0 1 0]": {"PBEsol": 28, "r²SCAN": 25, "RPBE": 22}, "[1 1 0]": {"PBEsol": -37, "r²SCAN": -24, "RPBE": -16}}}, "agreement_of_the_methods": "Each of the defect's volumes and slopes has 3 methods. Of the 4 that aren't close to zero, they agree on every sign, and their range is a median 28% of the largest size.", "series_in_PBEsol": {"hydrostatic_pressure": {"volume_change_%": [-1.5, 0.0, 1.5], "pressure_GPa": [1.85, 0.0, -1.74], "defect": {"change_in_formation_energy_meV": [-19, 0, 21], "mean_distance_from_W_to_its_12_nearest_Ti_Å": [2.844, 2.856, 2.868]}}, "biaxial_strain_on_(0 0 1)": {"strain_%": [-2.0, -1.0, 0.0, 1.0, 2.0], "stress_GPa": [-4.26, -2.1, 0.0, 2.02, 3.93], "volume_change_per_unit_strain": 1.18, "defect": {"change_in_formation_energy_meV": [-76, -31, 0, 10, -2], "mean_distance_from_W_to_its_12_nearest_Ti_Å": [2.83, 2.841, 2.856, 2.871, 2.886]}}, "uniaxial_stress_along_[1 0 0]_unless_another_is_named": {"strain_%": [-1.0, 0.0, 1.0], "stress_GPa": [-1.24, 0.0, 1.11], "volume_change_per_unit_strain": 0.34, "defect": {"direction": ["[1 0 0]", null, "[1 1 0]"], "change_in_formation_energy_meV": [-53, 0, -58], "mean_distance_from_W_to_its_12_nearest_Ti_Å": [2.857, 2.856, 2.864]}}}, "run_times": ["PBEsol relaxation, in the DFT code (96 atoms): 64 s on 32 vCPUs (Intel Xeon).", "PBEsol relaxation and search for lower states of the perfect supercell, in the DFT code (96 atoms): 93 s on 32 vCPUs (AMD EPYC).", "PBEsol relaxation and search for lower states, in the DFT code (96 atoms): 414 s on 32 vCPUs (AMD EPYC).", "PBEsol relaxations and searches for lower states under strain of the perfect supercell, in the DFT code, 4 runs (96 atoms): 123 to 319 s each on 32 vCPUs (AMD EPYC).", "PBEsol relaxations and searches for lower states under strain, in the DFT code, 3 runs (96 atoms): 795 to 2,033 s each on 32 vCPUs (AMD EPYC, Intel Xeon).", "r²SCAN relaxation and search for lower states of the perfect supercell, in the DFT code (96 atoms): 90 s on 32 vCPUs (AMD EPYC).", "r²SCAN relaxation and search for lower states, in the DFT code (96 atoms): 1,333 s on 32 vCPUs (AMD EPYC).", "RPBE relaxation and search for lower states of the perfect supercell, in the DFT code (96 atoms): 54 s on 32 vCPUs (AMD EPYC).", "RPBE relaxation and search for lower states, in the DFT code (96 atoms): 832 s on 32 vCPUs (Intel Xeon)."]}